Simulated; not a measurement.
{"formula": "MgCdSe2", "space_group": "R3m", "property": "point defect", "of": {"defect": "Mg vacancy"}, "method": {"name": "r²SCAN+rVV10 supercell at one k-point, searched from several starting structures in PBEsol, corrected for its size, and set against HSE06's band edges", "program": "VASP 6.6.1, with our DFT code for the band edges and the permittivity, and pydefect 0.10.1 for the correction", "known_error": "This sort of defect wasn't checked systematically, but donors' levels deeper than 0.1 eV were 0.4 eV from measured ones on average, and anion vacancies' 0.6 eV, and localised holes were up to 0.8 eV too deep; formation energies were 0.5 eV off for Schottky and Frenkel pairs, nearly all in halides, and a like calculation of neutral oxygen vacancies was 0.8 eV off."}, "notes": ["Charges from +4 to −2 were calculated, in a supercell of 48 atoms whose images lie 11.3 Å apart. There, at one mean-value k-point, away from Γ, VASP relaxed 46 defect structures with PBEsol, and then, with r²SCAN+rVV10, the best at each charge that the defect held. A relaxation stops, often at its first step in the second functional, once it is predicted to gain under 4 meV more in the first or 8 meV in the second, and that gain is counted. One that runs out of steps may have up to 50 meV left. The size correction (after Kumagai and Oba) uses a static permittivity of 7.9 to 8.1 by axis.", "At a charge of 0 or above, the vacancy's holes can bond the anions around it in many ways. So further starting structures brought those anions together, or moved one towards the empty site. The most promising new structures, if any, were also relaxed in r²SCAN+rVV10, and count where it finds them clearly lower. A still lower one isn't ruled out.", "The remaining notes are on the crystal's structure and ground state.", "The gap in r²SCAN+rVV10 is typically 20 to 30% too narrow, by our tests."], "caution": "Some of these results are doubtful; see the notes after them.", "values": {"host_band_gap_eV": 2.31, "stable_charges": [2, -1, -2], "transition_levels": [{"charges": "+2/-1", "above_valence_band_eV": null, "below_conduction_band_eV": null}, {"charges": "-1/-2", "above_valence_band_eV": 1.34, "below_conduction_band_eV": 0.97, "kind": "hole localised at the defect"}], "formation_energy_with_fermi_level_at_valence_band_top_eV": {"+3": 1.9, "+2": 1.47, "+1": 2.49, "0": 2.76, "-1": 2.93, "-2": 4.28}, "formation_energy_with_fermi_level_in_mid_gap_eV": 1.78, "growth_for_these_energies": {"favours_the_defect": "most", "chemical_potentials_from_elements_at_0_K_eV": {"Mg": -2.88}, "in_equilibrium_with": ["the phases into which the crystal would decompose, in its place", "solid MgSe from the Materials Project", "solid MgSe₂ from the Materials Project"]}, "opposite_growth": {"chemical_potentials_from_elements_at_0_K_eV": {"Mg": -1.49}, "in_equilibrium_with": ["the phases into which the crystal would decompose, in its place", "elemental Cd", "solid CdSe from the Materials Project", "solid MgSe from the Materials Project"], "adds_to_formation_energy_eV": 1.39}, "unpaired_electrons": {"+2": 0, "-1": 1, "-2": 0}, "capture_of_a_carrier": {"charge_before": -1, "captures": "electron", "zero_phonon_line_eV": 0.97, "relaxation_energy_eV": 0.53, "mean_phonon_energy_meV": 24, "huang_rhys_factor": 22.6, "classical_barrier_to_nonradiative_capture_eV": 0.09, "emission_peak_if_radiative_eV": 0.44, "emission_width_at_300_K_eV": 0.4}}, "structure": {"cell": {"a": 4.256, "c": 20.802}, "sites": [["Mg", "3a", 0, 0, 0], ["Cd", "3a", 0, 0, 0.4979], ["Se", "3a", 0, 0, 0.3709], ["Se", "3a", 0, 0, 0.8768]], "relaxed_in": "r²SCAN+rVV10", "starting_structure": "a calculated one from the Alexandria database"}, "ground_state": {"method": "r²SCAN+rVV10", "program": "our DFT code", "energy_above_hull_meV_per_atom": 15, "magnetic_order": "none"}, "notes_on_the_results": {"notes": ["Aligned by the mean electrostatic potential, HSE06's valence-band top lies 0.30 eV below r²SCAN+rVV10's, and its conduction-band bottom 0.18 eV above r²SCAN+rVV10's, whose gap is 1.83 eV with the supercell's settings. Unless it is said below, a deep level stays put while those edges move, so its depth changes by that edge's shift.", "The level (+2/−1) isn't settled, since if the localised hole comes out too deep, it comes out too near the valence band. The crossing (+2/−2) doesn't depend on that, and lies 0.70 eV above the valence-band top. At the level (−1/−2) the hole is localised on a single Se (one with 1 Cd and 2 Mg neighbours). Its energy is taken from the orbital that it empties, in the distorted cell with that orbital filled, since r²SCAN would spread it out, and moves with the valence-band top from r²SCAN to HSE06.", "At a charge of −2, its 4 nearest Se (at first 2.57 Å away) move about 0.1 Å inwards. At a charge of +2, one Se atom nearby moves 3.1 Å, into the empty site, and then has 3 Se at 2.59 to 2.63 Å. At a charge of −1 the defect has the localised hole. 78% of its orbital is on one Se. The Se's 2 bonds to Mg, of 2.51 Å, lengthen by 0.11 Å, and its bond to Cd, of 2.57 Å, lengthens by 0.13 Å. The Se moves 0.41 Å relative to those neighbours.", "At a charge of 0 it or the atoms near it can rearrange, but the best such structure that was found misses being stable by 0.32 eV where it comes nearest: its 4 nearest Se (at first 2.57 Å away) move by 0.1 to 0.6 Å inwards, and two Se have formed a bond of 2.43 Å.", "These energies put the crystal 15 meV per atom above its competing phases of other formulas, which is within the functional's error, so it is taken as level with them, which narrows the chemical potentials' range or fixes them.", "At a charge of −1 the defect can capture an electron from the conduction-band bottom, which frees 0.97 eV. The atoms then move, by 5.8 amu^½ Å in mass-weighted distance, and give 0.53 eV to phonons, so the emission peaks at 0.44 eV. Of that relaxation, 0.11 eV is the correction for the cell's size, mostly for the ions' polarisation beyond it. The motion and its forces are only those within the cell. By the forces that set off that motion, the phonons' mean energy is 24 meV, and so the Huang–Rhys factor is 23. That makes the band 0.26 eV wide at half its height in the cold, and 0.40 eV at 300 K. The two states' parabolas cross 0.09 eV up, which is the classical barrier to capture without light. Any error in HSE06's gap passes into these energies. Stiff modes rule the phonons' mean energy, so the Huang–Rhys factor is a lower bound. In our tests in GaN, this method's emission peaks were 0.15 to 0.9 eV too low.", "These numbers aren't settled, and are only for information. Counted from the valence-band top, the runs put the level (+2/−1) at 0.49 eV.", "With the Fermi level at the valence-band top, the formation energy is 2.79 eV at a charge of +4. By these runs that charge is never stable, and in a larger cell the defect may not keep it.", "With the Fermi level less than 0.17 eV below the conduction-band bottom its energy is below zero, so it would form until it had pushed the Fermi level back.", "At a charge of +2 it has in effect become Se on Mg's site beside a vacancy of Se. No barrier to that change was calculated, so a plain vacancy may persist, with other levels. Only the nearest neighbours are listed, so longer bonds may be left out.", "Another form of this crystal is 1 meV per atom lower, so this one may be unstable to a distortion that this supercell can't hold."]}, "run_times": {"this_property": ["Our DFT code, r²SCAN single point, 2 runs (4 atoms): 6 s (108 k-points) and 9 s (392 k-points) on 4 vCPUs (AMD EPYC).", "Our DFT code, r²SCAN single point with band energies, 3 runs (4 atoms): from 6 s (108 k-points, bands at 3 k-points) to 9 s (108 k-points, bands at 68 k-points) on 4 vCPUs, summing to 21 s.", "Our DFT code, HSE06 single point (4 atoms, 108 k-points): 11 s on 16 vCPUs (Intel Xeon).", "Our DFT code, r²SCAN DFPT Γ-point phonons, permittivity and Born charges with their ground state (4 atoms, 196 k-points, further k-points of its own for the field's response): 69 s on 4 vCPUs (Intel Xeon).", "pydefect, finite-size charge corrections, 52 runs: 1 to 4 s each on 4 vCPUs, summing to 2.0 min.", "Its runs, timed or not, include those on the perfect crystal, and any on an element, but not those behind its hull of competing phases."]}}